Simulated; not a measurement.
{"formula": "La8Co3Ag2", "space_group": "P2/m", "property": "orbital make-up of the electronic states", "method": {"name": "r²SCAN, with Löwdin's projections of the states", "program": "our DFT code", "known_error": "In our tests on 61 crystals, our DFT code and VASP agreed within 0.05 eV on a centre and 1 point on a share nine times in ten, but another choice of orbitals often changes a share by 10 to 60% of itself, and typically moves a centre by 0.1 eV, or by 0.3 for an early metal's d and 0.7 for a metal's p."}, "notes": ["Our DFT code projects the states on free atoms' orbitals, made orthogonal by Löwdin's method, and our own script averages over energy, so counts and shares are approximate.", "A shell's centre is the mean energy of the middle 80% of its filled states, over all its element's atoms, and its marks are the means around their 10% and 90% points. Its count includes its share of the bonds, so a formally empty shell has one too.", "Energies are from the Fermi level, and states are counted down to −12 eV, or −17 for La 5d. A shell may have gaps between its marks, so its centre is a mean and needn't be a level. Weight in a distant band can pull a mark far out, and the centre too.", "Densities of states are of both spins, and are converged to about 5%, except beside narrow peaks and in dips. Those at the Fermi level are averaged over about 0.1 eV, so beside a steep edge they take in its tail.", "The rest of the states lies in shells that aren't named, such as most elements' outer s, or in no orbital, as between the atoms. Most metals' empty p shells aren't projected on, so their neighbours' counts and shares take in part of that weight.", "The d shell of La is wide enough to take in part of the neighbours' states, so its weight in the filled states and at the Fermi level can be too high.", "The f shell of La is empty in the free atom, so its count is mixed in from other states, and its weight in the filled states and at the Fermi level depends much on the projection.", "The remaining notes are on the crystal's structure and ground state.", "r²SCAN puts the magnetic metals Cr, Fe and Co too low in energy beside many of their compounds, so one that has been made can seem unstable, most of all where that element is among its competing phases."], "structure": {"cell": {"a": 8.263, "b": 4.936, "c": 9.806, "beta": 103.17}, "sites": [["La", "2m", 0.174, 0, 0.4104], ["La", "2m", 0.307, 0, 0.0965], ["La", "2n", 0.02, 0.5, 0.8275], ["La", "2n", 0.42, 0.5, 0.6534], ["Co", "1a", 0, 0, 0], ["Co", "2n", 0.2979, 0.5, 0.3132], ["Ag", "2m", 0.2259, 0, 0.7574]], "relaxed_in": "r²SCAN", "starting_structure": "a calculated one from the Alexandria database"}, "values": {"filled_shells": {"La 5d": {"electrons_per_atom": 2.3, "centre_eV": -1.44, "lower_mark_eV": -3.1, "upper_mark_eV": -0.2}, "La 4f": {"electrons_per_atom": 0.2, "centre_eV": -1.43, "lower_mark_eV": -2.7, "upper_mark_eV": -0.2}, "Co 3d": {"electrons_per_atom": 7.9, "centre_eV": -1.7, "lower_mark_eV": -2.3, "upper_mark_eV": -1.0}, "Ag 4d": {"electrons_per_atom": 9.7, "centre_eV": -5.21, "lower_mark_eV": -5.3, "upper_mark_eV": -5.1}}, "states_at_the_fermi_level_per_eV_per_atom": 0.86, "mean_states_per_eV_per_atom_in_ranges_from_the_fermi_level": {"−1.5 to 0 eV": 1.1, "−0.3 to 0 eV": 0.92, "0 to 0.3 eV": 0.74, "0 to 1.5 eV": 1.11}, "shares_at_the_fermi_level_percent": {"La 5d": 65, "Co 3d": 10, "La 4f": 6, "Ag 4d": 1, "the rest": 18}, "states_at_the_fermi_level_per_eV_per_atom_of_its_element": {"La 5d": 0.92, "La 4f": 0.084, "Co 3d": 0.37, "Ag 4d": 0.051}}, "ground_state": {"method": "r²SCAN", "program": "our DFT code", "energy_above_hull_meV_per_atom": 94, "magnetic_order": "none"}, "notes_on_the_results": {"notes": ["Within 1.5 eV of the Fermi level the density of states, per eV and atom and averaged over about 0.1 eV, is highest (1.93) at −1.30 eV. It stays above half of that from −2.48 to −1.02 eV, which reaches beyond those 1.5 eV. Within 1.5 eV of the Fermi level it is lowest (0.69) at +0.20 eV."]}, "run_times": {"this_property": ["Our DFT code, r²SCAN single point with density of states (13 atoms, 140 k-points, 728-point k-mesh for the density of states): 2.8 min on 16 vCPUs (Intel Xeon)."]}}